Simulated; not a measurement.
{"formula": "BaSr2Zn3", "space_group": "P4/mmm", "property": "orbital make-up of the electronic states", "method": {"name": "r²SCAN, with Löwdin's projections of the states", "program": "our DFT code", "known_error": "In our tests on 61 crystals, our DFT code and VASP agreed within 0.05 eV on a centre and 1 point on a share nine times in ten, but another choice of orbitals often changes a share by 10 to 60% of itself, and typically moves a centre by 0.1 eV, or by 0.3 for an early metal's d and 0.7 for a metal's p."}, "notes": ["Our DFT code projects the states on free atoms' orbitals, made orthogonal by Löwdin's method, and our own script averages over energy, so counts and shares are approximate.", "A shell's centre is the mean energy of the middle 80% of its filled states, over all its element's atoms, and its marks are the means around their 10% and 90% points. Its count includes its share of the bonds, so a formally empty shell has one too.", "In our tests against measurement (in arXiv:1505.05245 and arXiv:2007.11150), r²SCAN put the d states of Zn and Cd 1.6 to 3.2 eV too high.", "Energies are from the Fermi level, and states are counted down to −17 eV. A shell may have gaps between its marks, so its centre is a mean and needn't be a level. Weight in a distant band can pull a mark far out, and the centre too.", "Densities of states are of both spins, and are converged to about 5%, except beside narrow peaks and in dips. Those at the Fermi level are averaged over about 0.1 eV, so beside a steep edge they take in its tail.", "The rest of the states lies in shells that aren't named, such as most elements' outer s, or in no orbital, as between the atoms. Most metals' empty p shells aren't projected on, so their neighbours' counts and shares take in part of that weight.", "The empty d shells of Ba and Sr are projected on for the shares, and not for the counts.", "The d shells of Ba and Sr are wide enough to take in part of the neighbours' states, so their weight at the Fermi level can be too high.", "These states are calculated without spin–orbit coupling, which would split Ba 5p."], "values": {"filled_shells": {"Ba 5p": {"electrons_per_atom": 6.0, "centre_eV": -14.05, "lower_mark_eV": -14.4, "upper_mark_eV": -13.7}, "Zn 3d": {"electrons_per_atom": 10.0, "centre_eV": -7.2, "lower_mark_eV": -7.3, "upper_mark_eV": -7.1}}, "states_at_the_fermi_level_per_eV_per_atom": 0.65, "mean_states_per_eV_per_atom_in_ranges_from_the_fermi_level": {"−1.5 to 0 eV": 0.62, "−0.3 to 0 eV": 0.77, "0 to 0.3 eV": 0.69, "0 to 1.5 eV": 0.65}, "shares_at_the_fermi_level_percent": {"Sr 4d": 39, "Ba 5d": 23, "the rest": 37}, "states_at_the_fermi_level_per_eV_per_atom_of_its_element": {"Ba 5d": 0.88, "Sr 4d": 0.76, "Zn 3d": 0.005}}, "structure": {"cell": {"a": 3.949, "c": 11.832}, "sites": [["Ba", "1a", 0, 0, 0], ["Sr", "2g", 0, 0, 0.3383], ["Zn", "1d", 0.5, 0.5, 0.5], ["Zn", "2h", 0.5, 0.5, 0.1811]], "relaxed_in": "r²SCAN", "starting_structure": "a calculated one from the Alexandria database"}, "ground_state": {"method": "r²SCAN", "program": "our DFT code", "energy_above_hull_meV_per_atom": 41, "magnetic_order": "none"}, "notes_on_the_results": {"notes": ["Within 1.5 eV of the Fermi level the density of states, per eV and atom and averaged over about 0.1 eV, is highest (0.96) at −0.35 eV. Within 1.5 eV of the Fermi level it is lowest (0.17) at the lower end of that range."]}, "run_times": {"this_property": ["Our DFT code, r²SCAN single point with density of states, 2 runs (6 atoms, 243 k-points, 1,734-point k-mesh for the density of states): 35 to 39 s each on 4 vCPUs (AMD EPYC).", "Of these, the runs added for the analysis of the shells (methods run: r²SCAN) used 2.3 vCPU-minutes.", "Of these, the runs added for the analysis of the Fermi level (methods run: r²SCAN) used 2.6 vCPU-minutes.", "A calculation may also rest on runs that weren't added for it."]}}